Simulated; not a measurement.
{"formula": "Co2TiGe", "space_group": "Fm-3m", "property": "magnetic ground state among collinear orders", "method": {"name": "r²SCAN", "program": "dft", "known_error": "On metals of V to Ni other than oxides and halides in our tests, it told rightly whether a magnet has a net moment or is an antiferromagnet in 82 of 96, made strong magnets' net moments 14% too large on average, and gave moments to 13 of 22 that have no magnetic order."}, "notes": ["The moments are spins alone, and a site's is that within a sphere whose radius is about 0.4 of its atom's shortest bond.", "The polarisation is averaged over about 0.1 eV.", "r²SCAN can give a metal moments that are too large, or that the real one lacks, and can choose the wrong order."], "caution": "Some of these results are doubtful; see the notes after them.", "values": {"magnetic_order": "ferromagnetic", "kind_of_order_is_decided_in_this_method": true, "net_moment_μB_per_formula_unit": 2.0, "magnetisation_T": 0.48, "site_moments_μB": {"Co": 1.2, "Ti": -0.18, "Ge": 0.03}, "spin_polarisation_at_fermi_level_percent": 100, "whole_band_gap_of_the_insulating_spin_eV": 1.17, "list_of_orders": [{"order": "parallel spins", "energy_meV_per_magnetic_atom": 0}, {"order": "spins opposed in 1/6 of the Co–Co pairs at 2.90 Å", "energy_meV_per_magnetic_atom": 71}, {"order": "spins opposed in 1/3 of the Co–Co pairs at 2.90 Å", "energy_meV_per_magnetic_atom": 141}, {"order": "spins opposed in half of the Co–Co pairs at 2.90 Å", "energy_meV_per_magnetic_atom": 154}, {"order": "spins opposed in all of the Co–Co pairs at 2.90 Å (0.4 μB on Co)", "energy_meV_per_magnetic_atom": 354}]}, "measured": ["The measured magnetic order is ferromagnetic, at 2 K, by SQUID magnetometry, on a polycrystal (Roy et al., arXiv:1903.10987, 2019).", "The measured net moment is about 1.99 μB per formula unit, at 2 K, by SQUID magnetometry, on a polycrystal (Roy et al., arXiv:1903.10987, 2019).", "A real order can be non-collinear, or repeat over a longer distance than any of the few arrangements that are calculated.", "A measured moment includes the orbital part, which a calculation without spin–orbit coupling leaves out.", "Measured: saturation moment per atom 0.485 μB (L2_1 Heusler, 5 K, SQUID magnetometry).", "Measured: saturation moment per atom 0.4975 μB (polycrystal, 2 K, SQUID-VSM saturation magnetization).", "Measured: saturation moment per atom 0.5 μB (low temperature compared to Tc, SQUID magnetometry).", "Measured: saturation moment per atom 0.485 μB (L2_1)."], "structure": {"cell": {"a": 5.804}, "sites": [["Co", "8c", 0.25, 0.25, 0.25], ["Ti", "4a", 0, 0, 0], ["Ge", "4b", 0.5, 0.5, 0.5]], "relaxed_in": "r²SCAN", "starting_structure": "a calculated one from the Materials Project"}, "ground_state": {"method": "r²SCAN", "program": "dft", "energy_above_hull_meV_per_atom": 0}, "notes_on_the_results": {"notes": ["By their coarse meshes of k-points, the list's energies can be several meV off.", "This is the lowest state found from eight collinear starts. The list's distances and energies, per Co, are from rougher runs with fewer k-points, on the structure relaxed from parallel spins. With the full k-points, and relaxed only where that promised a gain, the best other state of short period lies 140 meV per Co higher. An order that turns over less often, as with two layers up and two down, lies closer to parallel spins, at +71 meV per Co in the rougher runs, but isn't counted as the best other state. The list leaves out further states, from +192 up.", "It is a half-metal, with its gap in the minority spin."]}}